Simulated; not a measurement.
{"material": "amorphous B₆₉Si₂₃Ca₈ oxide", "nominal_atomic_percent": {"B": 26.8, "Ca": 3.11, "O": 61.17, "Si": 8.93}, "how_its_cells_were_made": "The learned potential PET-MAD-S 1.6 cooled 6 melts of about 100 atoms (starting temperature 3800 to 4200 K) at 100 to 110 K/ps, with its pressure corrected to DFT's, to 45% of their starting temperature, and then to 300 K in a few ps. VASP, in r²SCAN+rVV10 without spin, then relaxed each glass's atoms and volume at 0 K. Springs kept the hot anions from pairing. So fast a quench leaves more disorder than a real glass has, and the composition may really crystallise or unmix.", "cell": "Number 4 of 6. One cell's values scatter about the glass's.", "atoms_in_the_cell": {"B": 26, "Ca": 3, "O": 60, "Si": 9}, "structure": {"method": "A learned potential's quench, last relaxed in r²SCAN+rVV10 by our DFT code.", "cubic_cell_side_angstrom": 10.595, "positions_angstrom": {"B": [[9.73, 4.3, 9.81], [5.93, 1.4, 9.84], [4.8, 2.39, 2.8], [1.5, 3.39, 10.4], [4.75, 4.55, 8.65], [1.55, 4.07, 6.02], [4.02, 0.21, 9.03], [2.27, 6.55, 3.95], [0.67, 4.54, 3.74], [10.57, 10.56, 9.13], [9.27, 1.57, 7.75], [7.3, 2.65, 2.91], [6.29, 4.37, 6.75], [2.32, 2.07, 2.04], [0.25, 6.06, 6.48], [9.7, 6.84, 1.36], [7.73, 2.96, 9.14], [1.96, 10.22, 10.42], [5.86, 2.91, 4.86], [9.57, 6.66, 9.58], [3.28, 7.45, 8.02], [7.65, 8.11, 9.21], [1.14, 8.88, 4.49], [10.12, 8.95, 2.61], [2.55, 3.29, 8.04], [8.93, 4.74, 2.67]], "Ca": [[6.48, 4.56, 0.8], [0.91, 1.36, 5.17], [10.16, 2.03, 1.65]], "O": [[4.58, 1.29, 9.66], [4.57, 5.13, 9.9], [4.87, 9.05, 0.1], [9.9, 1.48, 6.62], [2.44, 9.6, 0.94], [8.36, 3.99, 9.8], [0.2, 7.35, 6.91], [9.76, 5.45, 5.97], [10.56, 3.44, 10.39], [10.24, 4.06, 3.0], [1.71, 2.41, 0.84], [3.7, 2.19, 2.04], [10.0, 7.32, 0.1], [10.06, 7.62, 2.43], [1.03, 9.57, 5.7], [7.63, 9.68, 4.22], [0.62, 10.53, 10.35], [3.58, 6.2, 3.91], [6.57, 9.9, 1.92], [8.56, 7.18, 8.81], [0.44, 9.48, 3.49], [5.38, 5.97, 1.96], [3.09, 7.07, 0.56], [7.44, 8.4, 10.53], [4.71, 10.22, 8.01], [1.26, 5.73, 3.53], [2.57, 8.41, 7.38], [7.19, 5.16, 6.13], [9.1, 5.63, 1.48], [3.75, 3.93, 8.0], [6.0, 2.56, 2.15], [5.66, 3.33, 6.15], [6.7, 0.33, 10.15], [1.86, 2.87, 9.09], [8.09, 3.65, 2.19], [1.91, 7.78, 4.44], [10.13, 5.47, 9.22], [2.05, 4.7, 0.09], [6.51, 2.64, 9.74], [2.03, 3.03, 6.75], [9.23, 9.85, 2.09], [1.51, 1.6, 2.99], [8.11, 7.49, 5.5], [4.13, 8.33, 2.55], [5.85, 9.03, 6.0], [7.07, 2.94, 4.29], [6.02, 7.42, 4.03], [1.43, 5.34, 6.52], [4.65, 7.55, 7.95], [2.74, 10.46, 9.32], [0.27, 9.59, 8.21], [6.92, 8.76, 8.28], [2.65, 6.48, 8.74], [8.07, 1.37, 2.77], [8.16, 2.4, 8.0], [1.13, 3.72, 4.77], [8.4, 5.49, 3.76], [5.97, 4.71, 8.06], [4.73, 2.48, 4.17], [9.62, 0.89, 8.95]], "Si": [[6.9, 8.4, 4.93], [3.06, 5.8, 10.17], [3.64, 8.5, 1.04], [5.49, 8.89, 7.55], [4.82, 6.91, 3.08], [8.34, 5.88, 5.3], [6.38, 9.56, 0.37], [1.01, 8.71, 7.11], [7.84, 10.38, 2.79]]}}, "density": {"method": "The volume that VASP's r²SCAN+rVV10 gave after the learned potential's quench.", "known_error": "It was 4% from the measured density (root mean square) in 45 oxide glasses and dense films.", "g_per_cm3": 2.25}, "thermal_conductivity": {"method": "Calculated by the harmonic theory of Allen and Feldman, in r²SCAN+rVV10 without spin, by our plane-wave PAW DFT code. That relaxed the cell's atoms again at its volume, to 0.003 eV/Å, and found its force constants by perturbation theory, at 500 eV and Γ. They were interpolated to 4×4×4 wavevectors, with the long-ranged forces of the Born charges. A mode's diffusivity sums its couplings to the others by the heat flux, and we gave that sum's delta function a Gaussian's standard deviation of 1.9 meV, which is four spacings of the lower half of the modes. The modes have Bose–Einstein statistics, and the structure is frozen at every temperature. Anharmonicity, the long free paths of sound waves, any electrons' heat and a film's interfaces are left out.", "known_error": "It usually reads low, and it failed its check on films. For about 55 bulk oxide glasses at room temperature, it gave a median 0.8 of the measured value, and 0.65 to 1.1 for eight in ten. About a quarter of those were measured as diffusivities, which we multiplied by our own heat capacities. For 19 oxide and nitride films the median was 0.8 too, but that range was 0.5 to 1.6, and it predicted the changes between one laboratory's films no better than assuming none. In–Zn and In–Ga–Zn oxides read 0.45 to 0.75, and no oxide of Hf or Zr could be checked. Other temperatures are nearly unchecked, and the cold values can be much lower still, as Si₃N₄'s was at 100 K.", "at_300_k_w_per_m_k": 0.725, "along_x_y_and_z_at_300_k_w_per_m_k": [0.77, 0.671, 0.733], "by_temperature_w_per_m_k": {"100 K": 0.359, "150 K": 0.484, "200 K": 0.581, "250 K": 0.659, "300 K": 0.725, "400 K": 0.828, "500 K": 0.904, "600 K": 0.959}}, "dielectric_response": {"method": "Perturbation theory in r²SCAN+rVV10 by our DFT code, on a shifted 2×2×2 mesh, with the ions' part from the harmonic modes at Γ. One soft mode can dominate that part in a cell.", "known_error": "These weren't themselves checked against measurements. In 356 oxide cells both constants were a median 2% above those of a method in VASP, whose static constant erred by about 25% against measured oxides. That one was 1.6 to 1.8 times too high for five of nine films with much La or Zr, and only 0.4 to 0.6 of the four highest measured constants, those of Nb₂O₅, SrTa₂O₆, LaLuO₃ and a bismuth borate.", "electronic_dielectric_constant": 2.34, "static_dielectric_constant": 4.77, "mean_born_charges_e": {"B": 2.28, "Ca": 2.44, "O": -1.6, "Si": 3.28}}, "run_times": ["r²SCAN+rVV10 relaxation, perturbation theory with a field and Allen–Feldman sums in our DFT code (98 atoms): 292 s on 16 vCPUs (AMD EPYC)."]}